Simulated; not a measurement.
{"formula": "FeCoAlB2", "space_group": "Amm2", "property": "magnetic ground state among collinear orders", "method": {"name": "r²SCAN", "program": "dft", "known_error": "On metals of V to Ni other than oxides and halides in our tests, it told rightly whether a magnet has a net moment or is an antiferromagnet in 82 of 96, made strong magnets' net moments 14% too large on average, and gave moments to 13 of 22 that have no magnetic order. Its competing phases and elements may have used any of our builds. Put on one zero, their energies agreed within 0.13 meV per atom in nine of ten, but about one magnetic run in fifty ended in another state."}, "notes": ["The moments are spins alone, and a site's is that within a sphere whose radius is about 0.4 of its atom's shortest bond.", "Moments that are too large can reverse the polarisation's sign, as they do in iron.", "r²SCAN puts the magnetic metals Cr, Fe and Co too low in energy beside many of their compounds, so one that has been made can seem unstable, most of all where that element is among its competing phases.", "In our tests r²SCAN made most magnetic metals' net moments too large, a few by over half. A weak moment can be several times too large, and even a large one may not be real."], "caution": "Some of these results are doubtful; see the notes after them.", "structure": {"cell": {"a": 2.784, "b": 2.943, "c": 10.926}, "sites": [["Fe", "2a", 0, 0, 0], ["Co", "2a", 0, 0, 0.2906], ["Al", "2b", 0.5, 0, 0.6461], ["B", "2b", 0.5, 0, 0.4404], ["B", "2b", 0.5, 0, 0.8532]], "relaxed_in": "r²SCAN", "starting_structure": "a calculated one from the Open Quantum Materials Database"}, "values": {"magnetic_order": "ferromagnetic", "kind_of_order_is_decided_in_this_method": true, "net_moment_μB_per_formula_unit": 2.17, "magnetisation_T": 0.57, "site_moments_μB": {"Fe": 1.48, "Co": 0.73}, "spin_polarisation_at_fermi_level_percent": -53, "list_of_orders": [{"order": "parallel spins", "energy_meV_per_magnetic_atom": 0}, {"order": "spins opposed in none of the Co–Fe pairs at 2.72 Å, half of the Fe–Fe pairs at 2.78 Å and none of the Co–Fe pairs at 3.17 Å", "energy_meV_per_magnetic_atom": 17.4}, {"order": "spins opposed in none of the Co–Fe pairs at 2.72 Å, none of the Fe–Fe pairs at 2.78 Å and all of the Co–Fe pairs at 3.17 Å", "energy_meV_per_magnetic_atom": 23}, {"order": "spins opposed in all of the Co–Fe pairs at 2.72 Å, none of the Fe–Fe pairs at 2.78 Å and none of the Co–Fe pairs at 3.17 Å", "energy_meV_per_magnetic_atom": 36}]}, "ground_state": {"method": "r²SCAN", "program": "dft", "energy_above_hull_meV_per_atom": 53}, "notes_on_the_results": {"notes": ["By their coarse meshes of k-points, the list's energies can be several meV off.", "The polarisation is averaged over about 0.1 eV, and is negative since it favours the minority spin.", "This is the lowest state found from 18 collinear starts. The list's distances and energies, per Fe or Co atom, are from rougher runs with fewer k-points, on the structure relaxed from parallel spins. With the two compared states relaxed and with the full k-points, the best other state (spins opposed in none of the Co–Fe pairs at 2.72 Å, none of Fe–Fe at 2.78 Å and all of Co–Fe at 3.17 Å) lies 9.0 meV per Fe or Co atom higher. The list leaves out further states, from +34 up.", "The best other state, which lay at +23 meV per Fe or Co atom in the rougher runs, has relaxed into a structure that differs from the ground state's by a strain of up to 2.0% and shifts of up to 0.04 Å. A start with parallel spins that is relaxed from there reaches no clearly lower form."]}}